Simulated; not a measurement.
{"formula": "Ca4Ni2RhC5", "space_group": "C2/m", "property": "optical response and colour of a metal", "method": {"name": "r²SCAN", "program": "dft", "known_error": "In our tests on 21 metals, its reflectance near 633 nm missed the measured one by 4 percentage points in the median, but by 19 to 28 in copper, TiN and AuAl₂, and in an earlier test by 38 in VN."}, "notes": ["The spectrum is that of independent particles, without local fields or spin–orbit coupling. The free electrons' damping isn't calculated, but taken as 0.1 eV. The transitions between bands are smeared by 0.1 eV, and their lifetimes, which would smooth peaks and dips, are left out.", "A reflectance is a flat surface's at normal incidence, and the colour is that of its mirror reflection in daylight. They and ε are means over polarisations. The film is free-standing and has that mean ε, and the sunlight is AM1.5G. The sphere is far smaller than the wavelength, and a value for a range is a mean over photon energy.", "The lowest plasmon is taken as the first energy at which ε₁ rises through zero with an ε₂ under 2, or under 5 if that zero is sharp. The strongest peak of energy loss can lie far higher. Over 8 eV ε₁ often grazes zero, so the plasmon can be many eV wide, and another zero could have counted. Its energy hasn't been tested against measurement."], "values": {"unscreened_plasma_energy_of_free_electrons_eV": 1.77, "least_unscreened_plasma_energy_over_polarisations_eV": 0.37, "polarisation_of_plasmon_and_onset": "in the direction in which the crystal conducts best", "lowest_plasmon_eV": 13.11, "interband_onset_eV": 0.33, "reflectance_percent": {"450 nm": 35, "550 nm": 39, "633 nm": 40, "650 nm": 40}, "permittivity_at_633_nm": {"ε1": 6.4, "ε2": 12}, "interband_ε2": {"0.5 eV": 4.8, "0.75 eV": 10, "1 eV": 7.4, "1.25 eV": 10, "1.5 eV": 9.5, "2 eV": 12, "3 eV": 7.7, "5 eV": 3.9}, "colour_CIELAB": {"L*": 68, "a*": 2, "b*": 5, "C*": 5}, "sunlight_absorbed_by_an_opaque_piece_percent": 63, "daylight_through_a_10_nm_film_percent": 41, "width_of_hyperbolic_range_eV": 0.19, "absorption_of_a_small_sphere_in_water_um2_per_um3": {"400 to 700 nm": 17, "700 to 1350 nm": 4.6}, "mean_interband_ε2_from_800_to_2500_nm": 9.0}, "structure": {"cell": {"a": 11.033, "b": 3.918, "c": 9.66, "beta": 113.18}, "sites": [["Ca", "4i", 0.0991, 0, 0.3938], ["Ca", "4i", 0.2526, 0, 0.8365], ["Ni", "4i", 0.4577, 0, 0.1651], ["Rh", "2a", 0, 0, 0], ["C", "2b", 0, 0.5, 0], ["C", "4i", 0.3263, 0, 0.3908], ["C", "4i", 0.3967, 0, 0.3113]], "relaxed_in": "r²SCAN", "starting_structure": "a calculated one, made by putting other elements into a structure from the Materials Project or the Crystallography Open Database and relaxing it with the learned potential PET-OMat"}, "ground_state": {"method": "r²SCAN", "program": "dft", "energy_above_hull_meV_per_atom": 20, "magnetic_order": "none"}, "notes_on_the_results": {"notes": ["The free electrons' plasma energy is 1.77 eV (2.8 along b, 1.1 along c and 0.4 perpendicular to the bc plane). The plasmon is given for light polarised in the direction in which the crystal conducts best. That polarisation's ε₁ first rises through zero at 0.89 eV, but with an ε₂ of 5.1 that is too damped to count as a plasmon. The lowest zero that is sharp, or has little loss, is the plasmon at 13.11 eV.", "Up to 8 eV, the mean ε₂ of the transitions between bands has local peaks of 11 at 0.7 eV, 12 at 2.0 eV and 4.8 at 5.4 eV. For light polarised in the direction in which the crystal conducts best, the ε₂ of the transitions between bands first reaches 1 at 0.33 eV. A clear window, in which it stays under 1 just above the plasmon, is looked for only where the plasmon lies under 5 eV.", "At 633 nm, by axis, ε is 2.5 + 14i along b, 6.6 + 16i at 3° from c and 10 + 6.2i nearly perpendicular to the bc plane. Depending on the polarisation, the reflectance runs from 29 to 47%, a contrast of 19 points by the unrounded values.", "Between 0.5 and 5 eV, a small sphere of it in water absorbs with its most prominent peak at 4.20 eV, where its cross-section for each volume is 52 μm² per μm³ and ε is −0.98 + 4.2i for the polarisation that absorbs most. The sphere's plasmon needs ε₁ near −3.5 and a small ε₂.", "From 0.3 eV, the lowest energy that is looked at, to 0.49 eV the crystal is hyperbolic: ε₁ is negative for one polarisation and positive for another, and in both larger in size than ε₂. The loss matters least at 0.32 eV, where ε is −55 + 23i along b and 19 + 2.6i at 26° from a. Its upper end is set by the negative ε₁, and just beyond it ε is −13 + 13i along b."]}, "run_times": {"this_property": ["r²SCAN single point with independent-particle optics (12 atoms, 384 k-points, 93 empty bands): 12 min on 16 vCPUs (AMD EPYC)."]}}